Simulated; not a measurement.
{"formula": "MgS", "space_group": "Fm-3m", "property": "the elastic constants, and the bulk, shear and Young's moduli", "method": {"name": "small strains, starting from the crystal as relaxed in LDA", "program": "our DFT code", "run_in": "LDA", "as_run": ["Our DFT code strained the relaxed crystal, in LDA."], "in_general": "The cell is strained slightly along each independent direction, its atoms are relaxed, and the elastic constants are read from the stresses, in the ground state's own method and magnetic order. The moduli are Hill's means for a dense polycrystal at 0 K. They say how a perfect crystal gives at first, and nothing of when it yields or breaks. Our DFT code, VASP or ABINIT gives the forces and stresses, and our own scripts fit the constants to them. Outside our DFT code they also relax the atoms, and they correct VASP's stress for its cutoff."}, "notes": ["Our DFT code strained the relaxed crystal, in LDA."], "values": {"bulk_modulus_in_GPa": 83, "shear_modulus_in_GPa": 58, "Young's_modulus_in_GPa": 142}, "structure": {"cell": {"a": 5.129}, "sites": [["Mg", "4a", 0, 0, 0], ["S", "4b", 0.5, 0.5, 0.5]], "relaxed_in": "LDA", "starting_structure": "a measured one from the Crystallography Open Database"}, "notes_on_the_results": {"notes": ["Elastic constants in GPa (atoms relaxed under strains of about 1%): C₁₁ = 164, C₁₂ = 43.0, C₄₄ = 57.0.", "A polycrystal, by Hill's mean: bulk modulus 83.4 GPa, shear modulus 58.4 GPa, Young's modulus 142 GPa, Poisson's ratio 0.22."]}, "run_times": {"this_calculation": ["Our DFT code, LDA relaxation in a fixed cell for the elastic constants, 2 runs (2 atoms, 8×8×8 k-mesh, 1 step): 1 to 3 s each on 4 vCPUs."]}}